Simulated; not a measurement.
{"fragment": "HCOO", "formula": "CHO2", "covered_by": "F*, 14 in the cell, or 12.8 a nm²", "face": "Ir(211)", "about": "Part of a network of reactions for the thermal atomic layer deposition of Ir on itself. The slab was cut from the crystal at rev-vdW-DF2's lattice (a = 3.859 Å), and is 8.5 Å thick, with its lowest 50% of atoms held. It has (111) terraces three atoms wide, between (100) steps. In rev-vdW-DF2's tests of this slab with Cl, CO and an adatom, a finer k-mesh than the energies' moved an energy of adsorption by up to 0.008 eV (0.4%), a wider cell (where the site was the same) by 0.009 eV (0.5%), and more held layers by 0.02 eV (1.2%), where the percentages are of those energies' mean size.", "method": "Plane-wave PAW DFT in our DFT code. rev-vdW-DF2 made the structures and vibrations, from starts that learned potentials proposed, and r²SCAN+rVV10, optB88-vdW and RPBE are single points on those structures. optB88-vdW is close kin to rev-vdW-DF2, so their agreement shows little. RPBE has no dispersion, so it binds large fragments too weakly, to the slab and to each other. A star marks what is adsorbed. Energies are electronic, with no zero-point energy unless they say so. PET-MAD ran with D3 dispersion. The slab is Ir72, with its lowest 36 atoms held, in a cell of 1.09 nm² by 25 Å, with a dipole correction. Its k-mesh is 2×2 shifted for structures and 3×3 shifted for energies, which are extrapolated from a Gaussian smearing of 0.2 eV. Each energy had a search for lower electronic states. rev-vdW-DF2's also tested for a magnet, and the other methods have spin only where it found one. In a bond or a structure the slab's atoms are marked (s) and the layer's (l), and z is from the slab's highest atom under the layer alone. Atoms count as bonded within 1.22 times the sum of their covalent radii plus 0.1 Å, and hollows of different stacking aren't told apart. Wavenumbers are with the slab held still, so by the reduced mass the stretch of a bond to one of its atoms is too low, by up to about half where that atom is much the lighter. The layer is held still too, so the stretch of a heavy atom's bond to one of its light atoms can be several times too low. The layer's copies are spectators, and whatever the equation names is added to them. Every structure has that same count, which stay whole on the slab but are arranged anew, and its energy is taken against the layer alone, as its own search arranged it, which needn't be the lowest way. What is added can squeeze the spectators into the rest of a small cell, which can cost more than on a wide face at this coverage. Only a metal atom that is added, bare or in a complex, may bond to spectators, and not if one of its ligands is their like. Any other bond to one counts as another species, and so as another step. Whether such a layer would form, or last at a process's temperature, isn't tested here.", "the_layer_alone_in_rev-vdW-DF2": {"copies_by_their_bonds": {"F to 2 Ir": 8, "F to 1 Ir": 6}}, "known_errors": ["Against 9 binding energies of H, O and small molecules on Ru, Rh and Ir, derived from measurements, the mean absolute error was 0.33 eV (29% of the mean size) in rev-vdW-DF2, 0.49 (43%) in r²SCAN+rVV10, 0.33 (29%) in optB88-vdW and 0.29 (25%) in RPBE. In rev-vdW-DF2, all of them were too strong. RPBE's error is mostly that of NH₃ and two alkanes, which it binds too weakly or not at all. In rev-vdW-DF2, 7 differences between them of over 0.2 eV (0.61 on average) were 25% off, and 100% had the right sign. So rev-vdW-DF2 missed our pass mark (0.2 eV and 25%, with differences under 50% off and 85% right in sign). Trends between faces are barely tested. No measured case had a halogen, a precursor or a large ligand, or was on Mo or a compound.", "That check is of clean faces. Among spectators only two values were checked, water's binding among O on Ru and CO's barrier to burning among O on Rh (with 0.44 of a layer, against the measured 0.5), and the mean absolute error was 0.18 eV (20% of the mean size) in rev-vdW-DF2, 0.33 (37%) in r²SCAN+rVV10, 0.18 (21%) in optB88-vdW and 0.27 (30%) in RPBE. These are too few for a pass.", "A lower arrangement may exist. A fragment that is no step's reactant has seldom had such a start.", "Of 161 random states and tops on covered faces, a search twice as long from another seed found one lower by over 0.1 eV for 29 (18%), by 1.12 eV at most, and only a higher one for 25. It found one for 1 of the 2 that had none.", "In 14 random cases with no spin in the narrower cells, VASP's r²SCAN+rVV10 gave the saddles' heights over their two ends within 0.008 eV of this program's on average (1.0% of their mean size), and 0.04 eV at worst."], "search": "The learned potential PET-MAD relaxed 68 starts, and then 48 changes to the lowest. Some were set aside, as it bonded to a spectator (7 starts). Another learned potential relaxed the lowest again. DFT relaxed 3 of the proposed structures.", "reaction": "2 H2O(g) + CH4(g) → HCOO* + 3.5 H2(g)", "its_energy_eV": {"covered": {"rev-vdW-DF2": 1.84, "r²SCAN+rVV10": 1.64, "optB88-vdW": 1.75, "RPBE": 3.4, "range": "1.76 eV, 82% of their mean size (0.20 eV without RPBE)", "signs": "agree"}, "clean": {"rev-vdW-DF2": 0.42, "r²SCAN+rVV10": 0.46, "optB88-vdW": 0.32, "RPBE": 1.18}}, "rise_from_the_clean_face_eV": {"rev-vdW-DF2": 1.42, "r²SCAN+rVV10": 1.17, "optB88-vdW": 1.44, "RPBE": 2.21, "range": "1.04 eV, 67% of their mean size (0.27 eV without RPBE)", "signs": "agree"}, "in_rev-vdW-DF2": {"bonded": "O to 1 Ir (×2)", "bonded_on_the_clean_face": "O to 1 Ir (×2)", "bonds_to_the_slab_Å": {"O1–Ir(s)": [2.08], "O4–Ir(s)": [2.08]}, "own_bonds_Å": {"O1–C2": 1.27, "C2–H3": 1.1, "C2–O4": 1.27}, "bader_charge_e": -0.32, "bader_charges_e": {"O1": -1.02, "C2": 1.56, "H3": 0.15, "O4": -1.01}, "work_function_eV": {"the_layer_alone": 7.7, "with_it": 7.21}, "wavenumbers_cm-1": "154 167 210 358 371 401 756 957 1290 1304 1466 2999", "to_the_nearest_spectators_Å": ["O4–F(l) 2.58", "O4–F(l) 2.74", "O1–F(l) 2.79"], "structure_Å": "O1 0.00 0.00 1.12; C2 0.80 -0.82 1.67; H3 0.59 -1.09 2.72; O4 1.81 -1.39 1.14; Ir(s) 0.31 0.66 -0.82; Ir(s) 2.39 -1.00 -0.82; F(l) 1.90 -3.88 0.49; F(l) 3.73 0.52 1.59; F(l) 1.59 2.24 1.61"}, "run_times": ["a search for a fragment's layers with the learned potential PET-MAD (98 atoms): 3,313 s on 16 vCPUs (AMD EPYC).", "anneals by molecular dynamics, and relaxations with a learned potential, and not DFT (86 atoms): 99 s on one shared H100.", "relaxations with a learned potential, and not DFT, 2 runs (86 to 90 atoms): 2 s each on one shared H100.", "rev-vdW-DF2 relaxation of a slab in our DFT code, 7 runs (86 to 90 atoms): 66 to 385 s each on 16 vCPUs (AMD EPYC, Intel Xeon).", "rev-vdW-DF2 single point on a slab in our DFT code, with a search for lower electronic states, 3 runs (86 to 90 atoms): 36 to 457 s each on 16 vCPUs (AMD EPYC).", "a search for a fragment's poses with the learned potential PET-MAD (76 atoms): 545 s on 16 vCPUs (Intel Xeon).", "a search for a fragment's poses among spectators with the learned potential PET-MAD (90 atoms): 386 s on 16 vCPUs (AMD EPYC).", "r²SCAN+rVV10 single point on a slab in our DFT code, with a search for lower electronic states, 2 runs (86 to 90 atoms): 187 to 276 s each on 16 vCPUs (AMD EPYC, Intel Xeon).", "optB88-vdW single point on a slab in our DFT code, with a search for lower electronic states, 2 runs (86 to 90 atoms): 60 to 237 s each on 16 vCPUs (AMD EPYC, Intel Xeon).", "RPBE single point on a slab in our DFT code, with a search for lower electronic states, 2 runs (86 to 90 atoms): 53 to 81 s each on 16 vCPUs (AMD EPYC).", "rev-vdW-DF2 force constants of an adsorbate by finite differences in our DFT code (90 atoms): 526 s on 16 vCPUs (AMD EPYC)."]}